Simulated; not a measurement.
{"formula": "Zr6RuZn5", "space_group": "Cmmm", "property": "optical response and colour of a metal", "method": {"name": "r²SCAN", "program": "dft", "known_error": "In our tests on 21 metals, its reflectance near 633 nm missed the measured one by 4 percentage points in the median, but by 19 to 28 in copper, TiN and AuAl₂, and in an earlier test by 38 in VN."}, "notes": ["The spectrum is that of independent particles, without local fields or spin–orbit coupling. The free electrons' damping isn't calculated, but taken as 0.1 eV. The transitions between bands are smeared by 0.1 eV, and their lifetimes, which would smooth peaks and dips, are left out.", "A reflectance is a flat surface's at normal incidence, and the colour is that of its mirror reflection in daylight. They and ε are means over polarisations. The film is free-standing and has that mean ε, and the sunlight is AM1.5G. The sphere is far smaller than the wavelength, and a value for a range is a mean over photon energy.", "The lowest plasmon is taken as the first energy at which ε₁ rises through zero with an ε₂ under 2, or under 5 if that zero is sharp. The strongest peak of energy loss can lie far higher. Over 8 eV ε₁ often grazes zero, so the plasmon can be many eV wide, and another zero could have counted. Its energy hasn't been tested against measurement."], "structure": {"cell": {"a": 4.681, "b": 14.036, "c": 6.642}, "sites": [["Zr", "4k", 0, 0, 0.2486], ["Zr", "8n", 0, 0.3357, 0.2472], ["Ru", "2b", 0.5, 0, 0], ["Zn", "2c", 0.5, 0, 0.5], ["Zn", "4i", 0, 0.1663, 0], ["Zn", "4j", 0, 0.1704, 0.5]], "relaxed_in": "r²SCAN", "starting_structure": "a calculated one from the Alexandria database"}, "values": {"unscreened_plasma_energy_of_free_electrons_eV": 1.63, "least_unscreened_plasma_energy_over_polarisations_eV": 1.39, "polarisation_of_plasmon_and_onset": "along a", "lowest_plasmon_eV": 15.13, "interband_onset_eV": null, "reflectance_percent": {"450 nm": 52, "550 nm": 57, "633 nm": 56, "650 nm": 56}, "permittivity_at_633_nm": {"ε1": 3.4, "ε2": 27}, "interband_ε2": {"0.5 eV": 58, "0.75 eV": 50, "1 eV": 44, "1.25 eV": 32, "1.5 eV": 28, "2 eV": 26, "3 eV": 14, "5 eV": 7.5}, "colour_CIELAB": {"L*": 80, "a*": -2, "b*": 4, "C*": 4}, "sunlight_absorbed_by_an_opaque_piece_percent": 43, "daylight_through_a_10_nm_film_percent": 18, "width_of_hyperbolic_range_eV": 0.0, "absorption_of_a_small_sphere_in_water_um2_per_um3": {"400 to 700 nm": 14, "700 to 1350 nm": 4.2}, "mean_interband_ε2_from_800_to_2500_nm": 41}, "ground_state": {"method": "r²SCAN", "program": "dft", "energy_above_hull_meV_per_atom": 22, "magnetic_order": "none"}, "notes_on_the_results": {"notes": ["The free electrons' plasma energy is 1.63 eV (1.7 along a, 1.4 along b and 1.7 along c). The plasmon is given for light polarised along a, where the crystal conducts best. That polarisation's ε₁ first rises through zero at 0.12 eV, but with an ε₂ of 194 that is too damped to count as a plasmon. The lowest zero that is sharp, or has little loss, is the plasmon at 15.13 eV.", "For light polarised along a, the ε₂ of the transitions between bands is already over 1 at 0.3 eV, the lowest energy that is looked at, so no onset is given. A clear window, in which it stays under 1 just above the plasmon, is looked for only where the plasmon lies under 5 eV.", "At 633 nm, depending on the polarisation, it reflects 56% along a, 58% along b and 55% along c, a contrast of 3 points.", "The absorption of a small sphere of it in water has no strong, clear peak between 0.5 and 5 eV, but rises to 67 μm² per μm³ by 5 eV. The sphere's plasmon needs ε₁ near −3.5 and a small ε₂.", "From 2.08 eV to 2.26 eV, ε₁ is negative for one polarisation and positive for another, and that is the widest of several such stretches. But to count as hyperbolic it has to be larger in size than ε₂ in both, and no such range is 0.05 eV wide. Within that stretch it comes nearest at 2.17 eV, where ε is −0.21 + 25i along a, −1.9 + 25i along b and 2.0 + 25i along c."]}, "run_times": {"this_property": ["r²SCAN single point with independent-particle optics (12 atoms, 270 k-points, 135-point k-mesh for the optics, 174 bands, k·p interpolation between the k-points): 2.0 min on 4 vCPUs (AMD EPYC)."]}}